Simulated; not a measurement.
{"formula": "Cs2ReO2F4", "space_group": "C2/m", "property": "band gap", "method": {"name": "HSE06, without phonons or spin–orbit coupling", "program": "dft", "known_error": "In our one test on a magnet of a 4d or 5d metal HSE06's gap was about 2 eV wider than the measured one, and in 44 magnetic insulators of 3d metals it missed by 0.7 eV on average."}, "notes": ["The least direct gap is taken within one spin.", "HSE06's band edges were sought on its k-mesh, at points where the ground state's bands lie at or near their edges, and where its own levels pointed to a narrower gap. So a place that symmetry doesn't fix is usually taken from those bands, and is only rough.", "Excitations within a partly filled d shell can absorb light far below this gap.", "Spin–orbit coupling, which is left out, may change this gap.", "An atomic sphere holds only a third to three quarters of a 4d or 5d ion's spin.", "Coordinates of k are in the reciprocal axes of the conventional cell.", "The remaining notes are on the crystal's structure and ground state.", "The magnetic orders were compared without spin–orbit coupling, which is strong on Re, and can change which is lowest.", "r²SCAN can choose the wrong magnetic order, or give one to a crystal that really has none."], "caution": "The crystal's structure or ground state is in some doubt; see the notes after the results.", "values": {"band_gap_eV": 3.33, "gap_type": "between opposite spins", "valence_top_at": "near k = (0.11, 0.47, −0.27)", "conduction_bottom_at": "zone-boundary point k = (1, 0, 0)", "least_direct_gap_eV": 3.83, "least_direct_gap_at": "zone-boundary point k = (0.5, 0.5, −0.5)", "band_gap_with_spin_orbit_eV": null, "sizes_of_the_largest_moments_within_atomic_spheres_μB": {"Re": 0.44}}, "structure": {"cell": {"a": 10.847, "b": 6.288, "c": 5.003, "beta": 91.09}, "sites": [["Cs", "4i", 0.3303, 0, 0.6979], ["Re", "2a", 0, 0, 0], ["O", "4i", 0.1359, 0, 0.2014], ["F", "8j", 0.0711, 0.2261, 0.7829]], "relaxed_in": "r²SCAN", "starting_structure": "a calculated one, made by putting other elements into a structure from the Materials Project or the Crystallography Open Database and relaxing it with the learned potential PET-OMat"}, "ground_state": {"method": "r²SCAN", "program": "dft", "energy_above_hull_meV_per_atom": 67, "band_gap_eV": 1.87, "band_gap_with_spin_orbit_eV": 1.79, "magnetic_order": "ferromagnetic", "kind_of_order_is_decided_in_this_method": false}, "notes_on_the_results": {"notes": ["The valence top is in the majority spin, and the conduction bottom in the other.", "HSE06 with spin–orbit coupling isn't set up here for magnets. The change that the coupling makes in r²SCAN would leave a gap of 3.24 eV, but what it does to this partly filled shell there needn't hold in HSE06.", "The remaining notes are on the crystal's structure and ground state.", "The magnetic order is undecided, since the lowest states are too close to rank with confidence.", "The gap depends on the order: in r²SCAN and on the same k-points, another state, with opposed spins and no net moment, has a gap that is 0.07 eV wider."]}, "run_times": {"this_property": ["HSE06 single point with band energies (9 atoms, 50 k-points, bands at 5 k-points, spin-polarised): 10 s on 16 vCPUs (AMD EPYC)."]}}